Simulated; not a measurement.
{"formula": "Zr6RuO", "space_group": "P-1", "property": "Mössbauer parameters", "of": {"nucleus": "99Ru"}, "method": {"name": "r²SCAN", "program": "dft", "known_error": "In our tests its isomer shifts missed 11 measured ones by 0.06 mm/s on average, of a range of 1.9."}, "notes": ["The parameters are for atoms at rest. Velocities are for the γ ray of 89.4 keV. The coupling is eQVzz, for the excited level's tabulated quadrupole moment Q of +231 mb (Stone, IAEA, INDC(NDS)-0833, 2021).", "The isomer shift is against Ru metal, from the density at the nucleus by a straight line that is fitted to the measured shifts of 11 sites. Four of those are complex ions, which we calculated in salts of our own choice. We haven't compared this nucleus's calculated couplings with measured ones."], "structure": {"cell": {"a": 5.06, "b": 5.727, "c": 5.844, "alpha": 82.19, "beta": 66.29, "gamma": 89.6}, "sites": [["Zr", "2i", 0.098, 0.633, 0.762], ["Zr", "2i", 0.2611, 0.171, 0.4872], ["Zr", "2i", 0.4272, 0.7184, 0.1506], ["Ru", "1a", 0, 0, 0], ["O", "1h", 0.5, 0.5, 0.5]], "relaxed_in": "r²SCAN", "starting_structure": "a calculated one from the Alexandria database"}, "values": {"sites": {"Ru": {"isomer_shift_mm_per_s": 0.1, "quadrupole_coupling_mm_per_s": 0.86, "Vzz_1e21_V_per_m2": 11.1, "asymmetry": 0.2, "Vzz_axis": "at 19° to its shortest bond (to Zr)"}}}, "ground_state": {"method": "r²SCAN", "program": "dft", "energy_above_hull_meV_per_atom": 56, "magnetic_order": "none"}, "notes_on_the_results": {"notes": ["By Löwdin's projections, Ru's d orbitals hold 7.40 electrons, and dxy + dx²−y² − (dxz + dyz)/2 − dz² is −0.01, with z along the axis of Vzz. These counts move charge from anions to cations, so they compare only between sites with like neighbours, and to about 0.03 electron. A positive imbalance makes Vzz more positive, but uneven p orbitals, which aren't counted, often outweigh it."]}, "run_times": {"this_property": ["r²SCAN single point with electric field gradients, 2 runs (8 atoms): 24 s (1,386 k-points) and 48 s (2,744 k-points) on 16 vCPUs (AMD EPYC).", "r²SCAN single point (8 atoms, 640 k-points): 12 s on 16 vCPUs (AMD EPYC).", "Together these used 22 vCPU-minutes."]}}